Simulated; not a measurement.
{"step": "CH3C(O)CHC(CH2)O* → CH3C(O)CHCCH2* + O*", "face": "IrSi(011)", "about": "Part of a network of reactions for the thermal atomic layer deposition of IrSi on itself. The slab was cut from the crystal at rev-vdW-DF2's lattice (a = 5.556, b = 3.295, c = 6.265 Å), and is 7.4 Å thick, with its lowest 50% of atoms held and Si outermost. In rev-vdW-DF2 it had the lowest surface energy, by only 1 to 3%, of 38 endings of 9 low-index faces that aren't polar, each in its smallest cell, at chemical potentials midway between those of the film's equilibria with its two neighbouring solids. In rev-vdW-DF2's tests of this slab with Cl, CO and an adatom, a finer k-mesh than the energies' moved an energy of adsorption by up to 0.03 eV (1.6%), and more held layers by 0.07 eV (4.1%), where the percentages are of those energies' mean size.", "method": "Plane-wave PAW DFT in our DFT code. rev-vdW-DF2 made the structures and vibrations, from starts that learned potentials proposed, and r²SCAN+rVV10, optB88-vdW and RPBE are single points on those structures. optB88-vdW is close kin to rev-vdW-DF2, so their agreement shows little, and RPBE has no dispersion, so it binds large fragments too weakly. A star marks what is adsorbed. Each fragment is alone in its cell on a clean face, where a film that grows is crowded and rough. Energies are electronic, with no zero-point energy unless they say so. The slab is Ir48Si48, with its lowest 48 atoms held, in a cell of 1.57 nm² by 25 Å, with a dipole correction. Its k-mesh is 2×2 shifted for structures and 2×2 shifted for energies, which are extrapolated from a Gaussian smearing of 0.2 eV. Each energy had a search for lower electronic states. rev-vdW-DF2's also tested for a magnet, and the other methods have spin only where it found one. Wavenumbers are with the slab held still, so by the reduced mass the stretch of a bond to one of its atoms is too low, by up to about half where that atom is much the lighter. Reactants and products are each at their lowest found, and apart, from runs that aren't among those timed here. Atoms count as bonded within 1.22 times the sum of their covalent radii plus 0.1 Å, and hollows of different stacking aren't told apart.", "search": "The learned potential PET-MAD began 18 scans and 40 guesses with the bonds half made, and refined the lowest, which it also tried at 24 other places. Another learned potential climbed from 32 copies of the lowest tops. DFT tried 4 of the lowest paths, and a lower one may exist. Moves between sites and conformers are taken to be faster than the step. One calculator jumped between all these structures, which is the likely cause of any warning on its trajectory's energy.", "known_errors": ["Against 15 barriers of small molecules on Ru, Rh, Ir and NiAl, derived from measurements (three are those of functionals that match molecular beams, one of them RPBE), the mean absolute error was 0.41 eV (46% of the mean size) in rev-vdW-DF2, 0.50 (55%) in r²SCAN+rVV10, 0.35 (39%) in optB88-vdW and 0.16 (18%) in RPBE. On average rev-vdW-DF2 put the 7 from the gas 0.56 eV (77%) too low, the 5 splittings on the surface 0.29 eV (31%) too low and the 3 recombinations 0.28 eV (22%) too high. In rev-vdW-DF2, 29 differences between them of over 0.2 eV (0.87 on average) were 58% off, and 86% had the right sign. So rev-vdW-DF2 missed our pass mark (0.2 eV and 25%, with differences under 50% off and 85% right in sign). RPBE met it. Trends between faces are barely tested. No measured case had a halogen, a precursor or a large ligand, or was on Mo or a silicide.", "A random 162 steps were searched again on PET-MAD alone, about three times as hard and from another seed. In rev-vdW-DF2 its top was over 0.1 eV lower (about 14% of a typical barrier) in 24, and that much higher in 11. Only 10 of the lower ones were converged saddles that lead to the products, and those were at most 0.5 eV lower.", "As a test of the program alone, VASP made r²SCAN+rVV10 single points on the same structures for 1099 steps of smaller fragments without spin. Its barriers differed from our DFT code's by a mean 0.004 eV (0.6% of their mean size), and by at most 0.03."], "outcome": "The top is a saddle that was converged on DFT's forces, with a negative curvature along its mode. DFT relaxations from its two sides gave the structures before and after it. Those could stop at 0.05 eV/Å, so either may be a shelf and no true minimum.", "top_above_the_reactants_eV": {"rev-vdW-DF2": 1.42, "r²SCAN+rVV10": 1.6, "optB88-vdW": 1.22, "RPBE": 1.16, "range": "0.44 eV, 33% of their mean size (0.38 eV without RPBE)"}, "reaction_energy_eV": {"rev-vdW-DF2": 1.0, "r²SCAN+rVV10": 1.21, "optB88-vdW": 0.82, "RPBE": 0.71, "range": "0.50 eV, 53% of their mean size (0.39 eV without RPBE)", "signs": "agree"}, "rates": {"about": "By transition-state theory, at kT/h over the highest in free energy of the top and the two sides, with no tunnelling, diffusion or count of equivalent paths. Where two fragments meet, a constant is per site, and is to be multiplied by both coverages. The adsorbate's atoms vibrate harmonically on a rigid slab, with imaginary modes and those under 50 cm⁻¹ raised to that, which understates the entropy of what is loosely bound.", "°C": [200, 300, 400], "forward": {"rev-vdW-DF2_zero_point_change_to_the_top_eV": -0.09, "rev-vdW-DF2_prefactor_over_the_top_at_300_°C_per_s": "8.3e+13", "log10_rate_constant_per_s": {"rev-vdW-DF2": [-0.4, 2.2, 4.0], "r²SCAN+rVV10": [-2.3, 0.6, 2.7], "optB88-vdW": [1.8, 4.0, 5.5], "RPBE": [2.4, 4.5, 6.0], "range": [4.7, 3.9, 3.3], "range_without_RPBE": [4.1, 3.4, 2.8]}}, "backward": {"rev-vdW-DF2_zero_point_change_to_the_top_eV": -0.03, "rev-vdW-DF2_prefactor_over_the_top_at_300_°C_per_s": "4.2e+12", "log10_rate_constant_per_s": {"rev-vdW-DF2": [8.4, 9.1, 9.7], "r²SCAN+rVV10": [8.8, 9.5, 10.0], "optB88-vdW": [8.6, 9.3, 9.8], "RPBE": [8.1, 8.9, 9.5], "range": [0.7, 0.6, 0.5], "range_without_RPBE": [0.4, 0.4, 0.3]}}}, "in_rev-vdW-DF2": {"apart": {"CH3C(O)CHC(CH2)O*": "C to 1 Si; C to 1 Ir (×3); O to 1 Si (×2)", "CH3C(O)CHCCH2*": "C to 1 Si; C to 2 Ir; O to 1 Si", "O*": "O to 1 Ir and 1 Si"}, "along_the_path": {"before": {"eV_against_the_top_on_the_structures_mesh": -1.01, "parting_C4–O5_Å": 1.46, "bonded": "C to 1 Si; C to 1 Ir and 1 Si; O to 1 Si (×2); C to 1 Ir"}, "top": {"eV_against_the_top_on_the_structures_mesh": 0.0, "parting_C4–O5_Å": 2.47, "bonded": "C to 1 Si; C to 1 Ir; O to 1 Si (×2)"}, "after": {"eV_against_the_top_on_the_structures_mesh": -0.05, "parting_C4–O5_Å": 2.9, "bonded": "C to 1 Si; C to 1 Ir; O to 1 Si (×2)"}}, "at_the_top": {"bonds_to_the_slab_Å": {"C1–Si(s)": [1.94], "C4–Ir(s)": [1.96], "O5–Si(s)": [1.58], "O13–Si(s)": [1.71]}, "own_bonds_Å": {"C1–C4": 1.51, "C4–C6": 1.48, "C6–C8": 1.37, "C8–C9": 1.5, "C8–O13": 1.38}, "bader_charge_e": -2.5, "bader_charges_e": {"C1": -0.59, "C4": -0.06, "O5": -1.36, "C6": -0.06, "C8": 0.52, "C9": 0.03, "O13": -1.33}, "work_function_eV": {"clean": 4.95, "with_it": 4.95}, "d_band_centre_of_the_bonded_atoms_when_clean_eV": -2.08, "largest_move_of_a_slab_atom_Å": 0.36, "wavenumbers_cm-1": "143i 79 135 139 154 186 203 226 253 350 379 449 496 555 590 607 682 752 817 842 958 990 991 1010 1053 1113 1142 1255 1314 1355 1412 1424 1536 2915 2929 2981 2989 3038 3046", "structure_Å": "C1 0.00 0.00 1.82; H2 0.05 0.99 2.31; H3 0.15 -0.78 2.58; C4 -1.34 -0.17 1.14; O5 -1.46 -2.52 1.86; C6 -2.61 0.07 1.85; H7 -2.96 -0.85 2.32; C8 -3.33 1.20 2.16; C9 -4.49 1.16 3.10; H10 -5.36 1.66 2.65; H11 -4.76 0.13 3.38; H12 -4.23 1.73 4.01; O13 -3.03 2.47 1.73; Si(s) 1.05 -0.12 0.19; Ir(s) -1.26 -0.43 -0.81; Si(s) -1.43 -2.81 0.31; Si(s) -3.56 2.86 0.15"}}, "run_times": ["a search for a fragment's poses with the learned potential PET-MAD (109 atoms): 669 s on 16 vCPUs (AMD EPYC).", "a search for a step's saddles with the learned potential PET-MAD (109 atoms): 1,343 s on 16 vCPUs (AMD EPYC).", "rev-vdW-DF2 search for a saddle and its ends in our DFT code, with the learned potential PET-MAD choosing the steps, 2 runs (109 atoms): 749 to 1,952 s each on 16 vCPUs (AMD EPYC, Intel Xeon).", "rev-vdW-DF2 relaxation of a slab in our DFT code (96 atoms): 55 s on 16 vCPUs (AMD EPYC).", "rev-vdW-DF2 single point on a slab in our DFT code, with a search for lower electronic states, 3 runs (96 to 109 atoms): 29 to 458 s each on 16 vCPUs (AMD EPYC, Intel Xeon).", "r²SCAN+rVV10 single point on a slab in our DFT code, with a search for lower electronic states, 2 runs (96 to 109 atoms): 116 to 155 s each on 16 vCPUs (AMD EPYC).", "optB88-vdW single point on a slab in our DFT code, with a search for lower electronic states, 2 runs (96 to 109 atoms): 31 to 40 s each on 16 vCPUs (AMD EPYC).", "RPBE single point on a slab in our DFT code, with a search for lower electronic states, 2 runs (96 to 109 atoms): 21 to 36 s each on 16 vCPUs (AMD EPYC).", "searches for saddles and their ends with a learned potential, and not DFT (109 atoms): 28 s on one shared H100.", "rev-vdW-DF2 force constants of an adsorbate by finite differences in our DFT code, 3 runs (109 atoms): 678 to 2,370 s each on 16 vCPUs (AMD EPYC, Intel Xeon)."]}